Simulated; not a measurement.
{"formula": "AgAsO3", "space_group": "C2/m", "property": "quasiparticle band gap", "method": {"name": "G₀W₀ from r²SCAN with the DFT code's correction for the incomplete basis, without phonons or spin–orbit coupling, but for the values that name the coupling", "program": "The DFT code, with the basis correction from", "known_error": "In our tests on 29 compounds of Ag, G₀W₀ from r²SCAN with the basis correction and the self-energy's diagonal alone missed 16 measured band gaps by 0.2 eV on average (by 7% in the median) and by 0.4 at worst, and was too wide in 4 and too narrow in 12. It lay from 0.27 eV below to 0.70 eV above the 13 measured optical gaps, which excitons can lower, and differed from them by 9% in the median. Spin–orbit coupling was included in those tests."}, "notes": ["For the gap with spin–orbit coupling, each band edge is moved as the coupling moves it in r²SCAN.", "Excitons absorb light below this gap: by some tens of meV in a covalent semiconductor, by up to several tenths of an eV in an oxide, and by 1 to 4 eV where molecular ions or separate groups, such as NO₂⁻ or VO₄³⁻, hold them.", "Coordinates of k are in the reciprocal axes of the conventional cell."], "caution": "Some of these results are doubtful; see the notes after them.", "structure": {"cell": {"a": 4.998, "b": 8.443, "c": 6.243, "beta": 112.3}, "sites": [["Ag", "4i", 0.2101, 0, 0.4165], ["As", "4g", 0, 0.3299, 0], ["O", "4i", 0.3041, 0, 0.8196], ["O", "8j", 0.2218, 0.3085, 0.8219]], "relaxed_in": "r²SCAN", "starting_structure": "a calculated one from the Open Quantum Materials Database"}, "values": {"band_gap_eV": 2.6, "gap_type": "direct, or nearly so", "valence_top_at": "Γ", "conduction_bottom_at": "Γ", "least_direct_gap_eV": 2.6, "numerical_error_eV": 0.25, "quasiparticle_weight_at_valence_top": 0.77, "quasiparticle_weight_at_conduction_bottom": 0.82, "gap_between_the_same_states_in_r²SCAN_eV": 0.87, "gap_between_the_same_states_with_bare_exchange_eV": 9.7, "band_gap_with_spin_orbit_eV": 2.58, "least_direct_gap_with_spin_orbit_eV": 2.58}, "ground_state": {"method": "r²SCAN", "program": "dft", "energy_above_hull_meV_per_atom": 7, "band_gap_eV": 0.87, "magnetic_order": "none"}, "notes_on_the_results": {"notes": ["Other k-points, in another valley or along a flat band, lie so near an edge in energy that whether the gap is direct is too close to tell. Taken at face value, the valence band is about as high at a point near k = (0, 0.36, 0) as at Γ.", "On 128 k-points, with the screening and the empty bands cut off at 100 eV, G₀W₀'s gap is an unconverged 1.99 eV between the final edge states. Extrapolating the mesh, from 64 and 128 points, changes that by 0.00 eV. The DFT code's own correction for the incomplete basis, taken from two further runs on that finer mesh, one without it and one with it and with the program's own choice of bands and screening cutoff, changes it by +0.60 eV. The numerical error is about ±0.25 eV, mostly from the basis. The basis's share of that error isn't measured for this crystal, but is taken as 40% of the correction, and at least 0.25 eV.", "G₀W₀ more than doubles r²SCAN's gap, so it depends more than usual on that start. In our tests on 14 such crystals (with an extrapolated basis), a start from HSE06 gave 0.1 to 1.3 eV more, with a median of 0.45.", "The compact d levels of Ag converge very slowly with the basis in GW, so where they form a band edge, the gap rests on the DFT code's correction for that basis, and may be off by a few tenths of an eV.", "As is usual, this G₀W₀ takes only the self-energy's diagonal, and linearises the quasiparticle equation. The weights Z are from the runs without the basis correction.", "The DFT code gives the quasiparticle levels and their correction for the basis, and our own scripts extrapolate them in k-points and interpolate them onto a denser mesh of k-points.", "The remaining notes are on the crystal's structure and ground state.", "The crystal lies 7 meV per atom above another structure of this formula, one from the Materials Project in space group R-3."]}, "run_times": {"this_property": ["G₀W₀@r²SCAN quasiparticle energies with their ground state, 2 runs (10 atoms, 329 bands, 100 eV screening cutoff): 15 s (4×4×4 k-mesh) and 24 s (128 k-points) on 16 vCPUs (AMD EPYC).", "r²SCAN single point with band energies (10 atoms, 192 k-points, bands at 48 k-points): 7 s on 4 vCPUs (AMD EPYC).", "G₀W₀@r²SCAN quasiparticle energies without the basis correction, with their ground state (10 atoms, 128 k-points, 329 bands, 100 eV screening cutoff): 7.2 min on 4 vCPUs (Intel Xeon).", "G₀W₀@r²SCAN quasiparticle energies with the basis correction, with their ground state (10 atoms, 128 k-points, 230 bands, 100 eV screening cutoff): 7.9 min on 4 vCPUs (Intel Xeon).", "r²SCAN+SOC single point with band energies (10 atoms, 135 k-points, with a search for the band edges over many further k-points): 13 s on 16 vCPUs (AMD EPYC).", "Together these used 75 vCPU-minutes."]}}